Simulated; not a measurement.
{"formula": "MoS2", "space_group": "P6_3/mmc", "property": "point defect", "of": {"defect": "interstitial Pt"}, "method": {"name": "r²SCAN+rVV10 supercell at one k-point, searched from several starting structures in PBEsol, corrected for its size, and set against HSE06's band edges, with the energies of the states that are stable or nearly so from a larger supercell of 114 atoms", "program": "VASP 6.6.1, with our DFT code for the band edges and the permittivity, and pydefect 0.10.1 for the correction", "known_error": "Twenty-nine levels of Ti to Cu, nearly all in tetrahedral semiconductors, were 0.2 eV from measured ones on average, but both in gaps of over 3.5 eV were 0.8 too high; formation energies were 0.5 eV off for Schottky and Frenkel pairs, nearly all in halides, and a like calculation of neutral oxygen vacancies was 0.8 eV off; those tests had no larger supercell and no 4d or 5d guest."}, "notes": ["Charges from +4 to 0 were calculated, in a supercell of 54 atoms whose images lie 9.5 Å apart. There, at one mean-value k-point, away from Γ, VASP relaxed 13 defect structures with PBEsol, and then, with r²SCAN+rVV10, the best at each charge that the defect held. A relaxation stops, often at its first step in the second functional, once it is predicted to gain under 4 meV more in the first or 8 meV in the second, and that gain is counted. One that runs out of steps may have up to 50 meV left. The size correction (after Kumagai and Oba) uses a static permittivity of 5.8 to 14.8 by axis.", "Spin–orbit coupling is left out, though it is strong in the 5d shell of Pt, so any level or spin that involves that shell is less sure."], "caution": "Some of these results are doubtful; see the notes after them.", "structure": {"cell": {"a": 3.173, "c": 12.435}, "sites": [["Mo", "2c", "1/3", "2/3", 0.25], ["S", "4f", "1/3", "2/3", 0.6249]], "relaxed_in": "r²SCAN+rVV10", "starting_structure": "a measured one from the Crystallography Open Database"}, "values": {"host_band_gap_eV": 1.47, "stable_charges": [0], "further_charges_may_be_stable": true, "transition_levels": [], "formation_energy_with_fermi_level_at_valence_band_top_eV": {"+2": 2.13, "+1": 1.99, "0": 1.82}, "formation_energy_with_fermi_level_in_mid_gap_eV": 1.82, "growth_for_these_energies": {"favours_the_defect": "most", "chemical_potentials_from_elements_at_0_K_eV": {"Pt": -0.09}, "in_equilibrium_with": ["solid MoPt₄ (structure by analogy)", "solid PtS from the Materials Project"]}}, "ground_state": {"method": "r²SCAN+rVV10", "program": "our DFT code", "energy_above_hull_meV_per_atom": 0, "magnetic_order": "none"}, "notes_on_the_results": {"notes": ["Aligned by the mean electrostatic potential, HSE06's valence-band top lies 0.28 eV below r²SCAN+rVV10's, and its conduction-band bottom 0.18 eV above r²SCAN+rVV10's, whose gap is 1.02 eV with the supercell's settings. Unless it is said below, a deep level stays put while those edges move, so its depth changes by that edge's shift.", "With r²SCAN+rVV10, VASP also relaxed the states that are stable or nearly so in a larger supercell, of 114 atoms whose images lie 13.8 Å apart, and corrected them likewise. That changed their energies by +0.10 eV at +1 and +0.03 eV at 0. The results include those changes, while the structures and any other state's energy are the first cell's. Counting from the valence-band top, the first cell alone gave no level in the gap.", "The defect is neutral at every Fermi level, with no level in the gap. No positive state was found to be stable in the gap (though the crossing (+1/0) lies only 0.17 eV inside the valence band).", "At a charge of 0, it has 4 S at 2.18 to 2.32 Å.", "From its element at 0 K, whatever else that would form, it costs 0.08 eV less.", "Where Pt has a partly filled d or f shell, its levels are less sure, since r²SCAN misplaces such a shell. No run was made at a negative charge, since the search stops where PBEsol shows no level of the defect's own for more electrons, so such a state isn't ruled out. At a charge of +1 the defect misses being stable only because an empty level with a wide orbital is taken to move with the valence-band top. If that level is really the defect's own, the defect may turn positive in the gap after all.", "At a charge of +2 and +1, where it isn't stable, the last carriers may be the band's own, which only so small a cell holds near the defect. Only its likeliest places were calculated, so a lower one may have been missed. Only the nearest neighbours are listed, so longer bonds may be left out.", "The functionals r²SCAN+rVV10 and HSE06 agree that this defect stays neutral, with no donor or acceptor level. Further charges may be stable in each. These results aren't independent: the hybrid starts from r²SCAN+rVV10's structures and spins and tries no other charge, and r²SCAN+rVV10 takes HSE06's band edges. The defect wasn't calculated in DD-RSH-CAM.", "Across a series of dopants between the atoms in this crystal, r²SCAN+rVV10 and HSE06 mostly agree on the trend of the levels that both give as values. Among 18 dopants, 64 pairs of those levels have the same charges and lie at least 5% of the gap apart in some functional, and both put 55 of these pairs in the same order. That leaves out any level that one of them doesn't settle, on which they may agree less. On whether a dopant can turn positive, negative, both or neither anywhere in the gap, they agree for 22 of the 23 whose stable charges both give. DD-RSH-CAM has too few of those levels to be compared.", "The remaining notes are on the crystal's structure and ground state.", "At its size, the gap in r²SCAN+rVV10 is typically 20 to 40% too narrow, by our tests, and can be under half the real one."]}, "run_times": {"this_property": ["Our DFT code, r²SCAN single point, 2 runs (6 atoms): 4 s (98 k-points) and 9 s (432 k-points) on 4 vCPUs (Intel Xeon).", "Our DFT code, r²SCAN single point with band energies, 4 runs (6 atoms): from 7 s (98 k-points, bands at 8 k-points) to 11 s (98 k-points, bands at 79 k-points) on 4 vCPUs (Intel Xeon), summing to 34 s.", "Our DFT code, HSE06 single point with band energies (6 atoms, 243 k-points, bands at 4 k-points): 47 s on 16 vCPUs (Intel Xeon).", "Our DFT code, r²SCAN DFPT Γ-point phonons, permittivity and Born charges with their ground state (6 atoms, 243 k-points, further k-points of its own for the field's response): 12 s on 16 vCPUs (Intel Xeon).", "pydefect, finite-size charge corrections, 13 runs: 2 to 3 s each on 4 vCPUs (AMD EPYC), summing to 34 s.", "Its runs, timed or not, include those on the perfect crystal, and any on an element, but not those behind its hull of competing phases."]}}